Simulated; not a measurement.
{"formula": "Y7Pd3", "space_group": "P6_3mc", "property": "electric field gradients and quadrupole couplings", "method": {"name": "r²SCAN", "program": "our DFT code", "known_error": "In our tests on 74 crystals, none a known magnet or with a U, 83 quadrupole couplings lay typically 10% from the measured ones, but small ones can be far off, and in four salts with nearly degenerate d orbitals Fe's Mössbauer splittings were mostly 1.6 to 3 times too large."}, "notes": ["The gradients are for atoms at rest. Vzz is the tensor's principal value of largest size. A coupling is the size of eQVzz/h, for the isotope's tabulated quadrupole moment Q (Stone, IAEA, INDC(NDS)-0833, 2021). A site's number counts its element's sites in the structure's order.", "The gradient at Pd is what is left of large parts that cancel. In our repeats of gradients over 0.3 × 10²¹ V/m² that passed our other checks, our DFT code's and VASP's sizes differed by over a quarter at 3 of 36 sites of Pd and 12 of 55 of Pt.", "The gradients are those of the magnetic state, whose order, uneven filling of the orbitals or slight distortion can give a site a gradient or an asymmetry that the structure's symmetry forbids. Where it makes a site's atoms differ, the largest is given. An NQR line leaves out the hyperfine field of that order, which would split it.", "The remaining notes are on the crystal's structure and ground state.", "r²SCAN can give a metal moments that are too large, or that the real one lacks, and can choose the wrong order."], "caution": "Some of these results are doubtful; see the notes after them.", "values": {"sites": {"Y1": {"Vzz_1e21_V_per_m2": -0.17, "asymmetry": 0.0}, "Y2": {"Vzz_1e21_V_per_m2": -6.1, "asymmetry": 0.9}, "Y3": {"Vzz_1e21_V_per_m2": -4.23, "asymmetry": 0.78}, "Pd": {"Vzz_1e21_V_per_m2": 12.5, "asymmetry": 0.11, "Vzz_axis": "at 46° to its shortest bond (to Y)", "isotope": "105Pd", "quadrupole_coupling_size_MHz": 199, "highest_NQR_line_MHz": 59.6}}}, "structure": {"cell": {"a": 9.951, "c": 6.33}, "sites": [["Y", "2b", "1/3", "2/3", 0], ["Y", "6c", 0.1255, 0.8745, 0.1816], ["Y", "6c", 0.46, 0.54, 0.5015], ["Pd", "6c", 0.1901, 0.8099, 0.7597]], "relaxed_in": "r²SCAN", "starting_structure": "a calculated one from the Open Quantum Materials Database"}, "ground_state": {"method": "r²SCAN", "program": "our DFT code", "energy_above_hull_meV_per_atom": 6, "magnetic_order": "ferromagnetic"}, "notes_on_the_results": {"notes": ["Among the atoms of Pd, Vzz lies along 6 different directions.", "By Löwdin's projections, Pd's d orbitals hold 9.29 electrons, and dxy + dx²−y² − (dxz + dyz)/2 − dz² is +0.02, with z along the axis of Vzz. These counts move charge from anions to cations, so they compare only between sites with like neighbours, and to about 0.03 electron. A positive imbalance makes Vzz more positive, but uneven p orbitals, which aren't counted, often outweigh it.", "At Y1, Y2 and Y3, a coarser mesh of k-points may change the gradient by up to a quarter, or by 0.04 × 10²¹ V/m² where it is small.", "Where the asymmetry is near 1, Vzz's sign and axis say little."]}, "run_times": {"this_property": ["Our DFT code, r²SCAN single point with electric field gradients, 2 runs (20 atoms, spin-polarised): 1.8 min (200 k-points) and 2.3 min (490 k-points) on 16 vCPUs.", "Our DFT code, r²SCAN single point (20 atoms, 200 k-points, spin-polarised): 76 s on 16 vCPUs (AMD EPYC).", "Together these used 86 vCPU-minutes."]}}